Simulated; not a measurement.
{"series": "Loss of Me from BMeₙ(OH)₃₋ₙ as a radical, in the gas", "what_changes": "the number of Me ligands, n", "about": "These values are gathered from the members' own records, and the series may have further members that aren't given here. A pair of members is compared in the methods that have both. The methods disagree on it if two put it in opposite orders, each by more than any stated margin, and it's otherwise too close to tell if one is within that margin. Signs are counted likewise. A percentage is null where the mean size is within the margin. Agreement between methods doesn't show that they're right.", "quantities": [{"quantity": "the reaction's enthalpy at 298 K, in kJ/mol", "methods_and_checks": ["Single points, in Gaussian bases, on PBE0-D3(BJ) structures, with shared vibrational and spin–orbit terms. CCSD(T) is in a triple-zeta basis, with MP2's correction to quadruple zeta. A member may never have been made. The check that follows covers only the members that are marked as within it. On 36 measured main-group bond enthalpies (nearly all to H, halogens or alkyls, and none of them to Ga or In), ωB97M-V is off by a mean of 10 kJ/mol (3.1%), and passes the marks that were set beforehand."], "members": [{"member": "BMe(OH)2", "ωB97M-V": 447.5, "PBE0-D3(BJ)": 428.9, "r²SCAN-D4": 407.8, "ωB97M(2)": 445.0, "CCSD(T)": 437.2}, {"member": "BMe2(OH)", "ωB97M-V": 438.6, "PBE0-D3(BJ)": 420.4, "r²SCAN-D4": 399.9, "ωB97M(2)": 436.6, "CCSD(T)": 428.1}, {"member": "BMe3", "ωB97M-V": 439.2, "PBE0-D3(BJ)": 420.7, "r²SCAN-D4": 399.6, "ωB97M(2)": 437.4, "CCSD(T)": 428.7}], "agreement": {"margin": 4.0, "all methods": {"on_each_member's_sign": {"agree": 3, "disagree": 0}, "on_each_pair's_order": {"agree": 2, "disagree": 0, "too_close_to_tell": 1}}, "PBE0-D3(BJ) against ωB97M-V": {"on_each_member's_sign": {"agree": 3, "disagree": 0}, "on_each_pair's_order": {"agree": 2, "disagree": 0, "too_close_to_tell": 1}, "mean_difference": -18.4, "mean_absolute_difference_as_percent_of_the_mean_size": 4.2, "mean_absolute_difference_in_changes_between_members_as_percent_of_their_mean_size": 4.5}, "r²SCAN-D4 against ωB97M-V": {"on_each_member's_sign": {"agree": 3, "disagree": 0}, "on_each_pair's_order": {"agree": 2, "disagree": 0, "too_close_to_tell": 1}, "mean_difference": -39.3, "mean_absolute_difference_as_percent_of_the_mean_size": 8.9, "mean_absolute_difference_in_changes_between_members_as_percent_of_their_mean_size": 11.2}, "ωB97M(2) against ωB97M-V": {"on_each_member's_sign": {"agree": 3, "disagree": 0}, "on_each_pair's_order": {"agree": 2, "disagree": 0, "too_close_to_tell": 1}, "mean_difference": -2.1, "mean_absolute_difference_as_percent_of_the_mean_size": 0.5, "mean_absolute_difference_in_changes_between_members_as_percent_of_their_mean_size": 7.9}, "CCSD(T) against ωB97M-V": {"on_each_member's_sign": {"agree": 3, "disagree": 0}, "on_each_pair's_order": {"agree": 2, "disagree": 0, "too_close_to_tell": 1}, "mean_difference": -10.4, "mean_absolute_difference_as_percent_of_the_mean_size": 2.4, "mean_absolute_difference_in_changes_between_members_as_percent_of_their_mean_size": 2.2}}}, {"quantity": "the length of the bond that breaks, in Å", "methods_and_checks": ["Relaxed in PBE0-D3(BJ), in the DFT code. On 33 measured gas-phase bond lengths, PBE0-D3(BJ) is off by a mean of 0.009 Å (0.5%), and passes the marks that were set beforehand."], "members": [{"member": "BMe(OH)2", "PBE0-D3(BJ)": 1.57}, {"member": "BMe2(OH)", "PBE0-D3(BJ)": 1.575}, {"member": "BMe3", "PBE0-D3(BJ)": 1.568}]}]}